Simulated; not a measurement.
{"formula": "KAg5S3", "space_group": "P-62c", "property": "point defect", "of": {"defect": "Ba on K's site", "site": ["K", "2a", 0, 0, 0]}, "method": {"name": "r²SCAN supercell at one k-point, searched from several starting structures in PBEsol, corrected for its size, and set against HSE06's band edges", "program": "VASP 6.6.1, with our DFT code for the band edges and the permittivity, and pydefect 0.10.1 for the correction"}, "notes": ["Charges from +1 to −1 were calculated, in a supercell of 108 atoms whose images lie 13.4 Å apart. There, at one mean-value k-point, away from Γ, VASP relaxed eleven defect structures with PBEsol, and then, with r²SCAN, the best at each charge that the defect held. A relaxation stops, often at its first step in the second functional, once it is predicted to gain under 4 meV more in the first or 8 meV in the second, and that gain is counted. One that runs out of steps may have up to 50 meV left. The size correction (after Kumagai and Oba) uses a static permittivity of 8.8 to 10.4 by axis. Of two sites it is on the one that is lowest at a charge of +1, by 0.01 eV in PBEsol. Its other charges were started only there, and on another site its levels may differ.", "Aligned by the mean electrostatic potential, HSE06's valence-band top lies 0.45 eV below r²SCAN's, and its conduction-band bottom 0.03 eV below r²SCAN's, whose gap is 0.79 eV with the supercell's settings. Unless it is said below, a deep level stays put while those edges move, so its depth changes by that edge's shift.", "Only the nearest neighbours are listed, so longer bonds may be left out.", "The remaining notes are on the crystal's structure and ground state.", "r²SCAN puts Cu's and Ag's filled d levels too high, so such a compound's gap is typically 0.6 to 1.1 eV too narrow, and can close."], "caution": "Some of these results are doubtful; see the notes after them.", "values": {"host_band_gap_eV": 1.21, "stable_charges": [1, 0], "transition_levels": [{"charges": "+1/0", "above_valence_band_eV": 1.18, "below_conduction_band_eV": 0.03, "kind": "shallow donor"}], "formation_energy_with_fermi_level_at_valence_band_top_eV": {"+1": -0.58, "0": 0.59}, "formation_energy_with_fermi_level_in_mid_gap_eV": 0.02, "growth_for_these_energies": {"favours_the_defect": "most", "chemical_potentials_from_elements_at_0_K_eV": {"Ba": -4.57, "K": -2.42}, "in_equilibrium_with": ["elemental Ag", "solid BaAg₂S₂ from our own calculations", "solid BaAg₈S₅ from the Materials Project"]}}, "structure": {"cell": {"a": 13.358, "c": 7.929}, "sites": [["K", "2a", 0, 0, 0], ["K", "4f", "1/3", "2/3", 0.0006], ["Ag", "6g", 0.475, 0, 0], ["Ag", "6h", 0.3085, 0.0036, 0.25], ["Ag", "6h", 0.3574, 0.3579, 0.25], ["Ag", "12i", 0.1541, 0.8208, 0.0004], ["S", "6h", 0.0895, 0.8728, 0.25], ["S", "6h", 0.1167, 0.5397, 0.25], ["S", "6h", 0.449, 0.2239, 0.25]], "relaxed_in": "r²SCAN", "starting_structure": "a measured one from the Crystallography Open Database"}, "ground_state": {"method": "r²SCAN", "program": "our DFT code", "energy_above_hull_meV_per_atom": 0, "magnetic_order": "none"}, "notes_on_the_results": {"notes": ["The level (+1/0) is shallow: no deeper state of its electron was found by a search that began in PBEsol, and a hydrogen-like model with a calculated band mass of 0.18 free-electron masses binds it by roughly 0.026 eV.", "At a charge of +1, it has 6 S at 3.19 Å and 6 Ag at 3.88 Å, where K had 6 S at 3.21 Å and 6 Ag at 3.86 Å.", "At a charge of −1 the extra electrons spread widely from each of the search's usual starting structures that settled in PBEsol, whose conduction band lies too low. So four distorted starting structures were relaxed again at a k-point where that band lies 0.57 eV higher. None gave a settled structure with those electrons localised in the gap. A DX centre isn't ruled out.", "With the Fermi level less than 0.58 eV above the valence-band top its energy is below zero, so it would form until it had pushed the Fermi level back."], "on_the_method": {"known_error": "Twenty donors' levels were 0.15 eV from measured ones on average, but the seven deeper than 0.1 eV were 0.4 off and the worst 1.4; formation energies were 0.5 eV off for Schottky and Frenkel pairs, nearly all in halides, and a like calculation of neutral oxygen vacancies was 0.8 eV off."}}, "run_times": {"this_property": ["Our DFT code, r²SCAN single point (54 atoms, 12 k-points): 67 s on 4 vCPUs (Intel Xeon).", "Our DFT code, HSE06 single point, 2 runs (54 atoms, 12 k-points): 7.3 to 8.2 min each on 32 vCPUs (Intel Xeon).", "Our DFT code, r²SCAN single point with band energies (54 atoms, 36 k-points, bands at 4 k-points): 53 s on 16 vCPUs (Intel Xeon).", "Our DFT code, r²SCAN DFPT Γ-point phonons, permittivity and Born charges with their ground state (54 atoms, 36 k-points, 96-point k-mesh for the density and further k-points of its own for the field's response): 31 min on 16 vCPUs (Intel Xeon).", "pydefect, finite-size charge corrections, 10 runs: 2 to 4 s each on 4 vCPUs (AMD EPYC), summing to 26 s.", "Its runs, timed or not, include those on the perfect crystal, and any on an element, but not those behind its hull of competing phases."]}}